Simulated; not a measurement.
{"material": "amorphous SiO₂/largely crystalline HfO₂ with an oxide layer of 50% Cs and 50% Hg", "family": "dipole layers between amorphous silica and largely crystalline hafnia", "design": {"dopant": "Hg", "codopant": "Cs", "share": 50}, "added_cations_1e14_per_cm2": {"Cs": 3.63, "Hg": 3.63}, "method": "Learned potentials made this structure. NEP89 quenched the two films, and PET-MAD relaxed them, and then, with every mass set to 25 u, melted the middle of the stack at 5000 K, held it at 3200 K for 4.5 ps, cooled it to 1400 K in 9 ps and then to 100 K, and relaxed it. r²SCAN at 500 eV (PAW, Γ point, dipole correction) then relaxed it for up to 12 steps, towards 0.12 eV/Å. Atoms tagged 0 stayed where the potentials put them, and those tagged 2 moved as one body. The undoped stacks' and crystalline oxides' values were calculated beforehand in the DFT code, with the same PAW files. A threshold shift is the vacuum step of a blank, which is the same stack with a layer of HfO₂, less this stack's.", "check_against_measurements": "This method missed its check: for six elements, differences between mean shifts were 0.32 V off, where 0.25 was allowed and predicting no change gives 0.44. That supports a large change's direction, and not its size. The other quantities are unchecked. No measured shift was compared for Cs. No measured shift was compared for Hg.", "limits": "There is no silicon channel, gate metal or fixed charge, and the layer was put at the interface by hand. The potentials have no explicit long-range electrostatics. PET-MAD's energies favour large dipoles more than r²SCAN's do, so it probably exaggerates differences between layers. The slab's free faces can set its gap. The melt's height is fixed by an assumed volume for each oxide, which the added thickness mostly repeats.", "note": "This is one small glass. Its step scatters from glass to glass by 0.6 to 1.2 V, depending on the layer, so only the mean of many is a prediction. A state's shares are as the DFT code divides it among the atoms, and another division would give other shares.", "zero_of_the_shifts": "The blank only adds HfO₂ to HfO₂, which should shift nothing, yet its vacuum step lies 0.26 ± 0.05 V from that of the stack with no layer, for an unknown cause. So the zero of these shifts is unsure by about that much, and those from the blank were mostly more negative than the measured ones.", "threshold_shift_of_all_cells_V": {"mean": -1.656, "standard_error": 0.107, "cells": 99, "mean_from_the_stack_with_no_layer": -1.392}, "r2SCAN": {"vacuum_step_hafnia_less_silica_eV": -0.233, "slab_gap_eV": 2.917, "highest_filled_state_shares": {"O": 0.86, "Si": 0.01, "Hf": 0.03, "Hg": 0.09, "Cs": 0.01}, "lowest_empty_state_shares": {"O": 0.49, "Si": 0.05, "Hf": 0.01, "Hg": 0.4, "Cs": 0.05}, "threshold_shift_V": -1.184, "largest_force_left_eV_per_angstrom": 0.088, "dopants": {"Cs": {"effective_coordination_number": 8.13, "oxygen_bond_angstrom": 3.156, "share_of_its_oxygens_on_Si": 0.66, "share_of_its_oxygens_on_Hf": 0.66}, "Hg": {"effective_coordination_number": 2.43, "oxygen_bond_angstrom": 2.057, "share_of_its_oxygens_on_Si": 0.67, "share_of_its_oxygens_on_Hf": 0.44}}, "Si_O_Si_bridges": 41, "oxygens_on_one_Si": 14, "O_O_bonds": 0}, "structure_from_the_learned_potentials": {"cell_angstrom": [10.5, 10.5, 30.0], "elements": "O O O O O O Si O O O O O Si Si O O Si O O Si O O Si Si O O O Si O Si Si O O O O O Si O O O Si O O Si Si Si O Si Si Si Si Si O O Si Si O O O O O Si O O Si O O O O O O O Hf O Hf Hf O Hf Hf Hf O Hf O O O O O O O Hf Hf O Hf Hf O O O O Hf O O O Hf O O O O Hf O O O O O Hf O O O Hf Hf Hf O Hf O O O Hf Hf O O O O O O O O O O Hf Hf O O O Hf O O Hg O O Cs Hg Hg Cs O O Hg O Cs Cs", "tags": "11011101000011110100001111110101011001101010001011111001111110011000000121112121222212212121211121221121211211122111211112222122112212222121112211111111111111", "positions_angstrom": [[8.392, 4.214, 11.53], [4.367, 4.006, 17.98], [5.738, 10.232, 6.509], [5.967, 8.508, 14.139], [1.682, 5.439, 11.644], [4.465, 1.186, 10.866], [6.43, 6.566, 7.737], [0.924, 7.235, 9.735], [1.25, 0.537, 7.622], [0.655, 1.933, 5.502], [3.642, 8.702, 6.947], [6.142, 5.999, 9.259], [4.579, 2.377, 11.977], [5.101, 6.768, 10.229], [10.061, 1.351, 9.306], [8.734, 10.269, 14.02], [0.728, 7.141, 8.138], [2.211, 1.816, 9.691], [9.621, 7.134, 5.591], [8.644, 1.46, 8.476], [10.139, 5.967, 7.895], [3.02, 0.403, 5.829], [5.614, 9.658, 15.359], [8.184, 0.088, 12.488], [7.49, 6.355, 12.981], [8.059, 1.714, 12.244], [9.815, 6.484, 11.708], [3.186, 4.973, 12.011], [0.461, 9.756, 5.396], [5.713, 8.775, 12.508], [0.999, 1.764, 8.658], [3.649, 5.391, 13.534], [2.16, 6.698, 7.486], [2.608, 9.887, 10.521], [4.291, 5.687, 11.071], [4.944, 6.432, 7.023], [1.363, 0.512, 6.005], [7.774, 2.375, 9.6], [9.408, 5.084, 13.938], [7.773, 0.113, 8.25], [3.366, 0.659, 9.826], [8.379, 9.39, 6.08], [6.004, 3.13, 11.599], [7.14, 9.61, 7.137], [4.124, 10.233, 6.886], [3.674, 7.267, 7.658], [4.413, 1.914, 13.485], [10.28, 2.947, 6.486], [0.841, 6.799, 11.276], [8.771, 5.498, 12.494], [2.605, 9.265, 12.037], [7.563, 2.84, 11.165], [3.353, 3.417, 11.68], [0.056, 8.493, 7.542], [9.87, 8.713, 6.09], [8.38, 0.517, 15.471], [6.698, 10.002, 12.183], [1.599, 7.98, 12.104], [4.184, 10.199, 14.958], [2.152, 10.238, 13.218], [8.796, 2.062, 15.254], [9.252, 5.818, 6.539], [8.962, 2.128, 7.024], [5.937, 7.711, 11.263], [3.857, 2.561, 17.452], [9.746, 4.379, 5.895], [3.961, 7.389, 9.253], [6.796, 8.162, 7.8], [7.65, 5.815, 6.944], [4.055, 0.388, 8.38], [0.745, 3.134, 7.802], [6.738, 0.332, 15.399], [5.231, 6.503, 23.074], [10.462, 1.6, 18.762], [5.556, 10.218, 18.509], [8.604, 5.435, 19.125], [5.23, 2.619, 24.547], [7.061, 8.062, 20.418], [3.48, 3.915, 24.177], [1.72, 0.277, 18.357], [1.731, 2.62, 24.549], [6.982, 9.166, 24.175], [10.481, 0.137, 22.789], [6.981, 2.666, 22.593], [2.767, 2.089, 18.606], [5.233, 7.872, 24.545], [5.23, 10.312, 24.599], [3.832, 6.727, 18.824], [3.479, 2.665, 22.592], [2.868, 1.146, 14.741], [3.481, 9.166, 24.175], [0.286, 9.548, 19.121], [6.978, 3.916, 24.177], [0.15, 2.706, 20.535], [5.367, 9.212, 20.303], [9.226, 4.03, 20.34], [3.481, 0.138, 22.785], [1.339, 2.053, 13.645], [8.729, 6.502, 23.075], [10.484, 7.916, 22.588], [3.201, 2.726, 15.99], [8.739, 1.475, 20.88], [10.481, 9.163, 24.176], [1.778, 1.357, 20.967], [3.482, 5.388, 22.788], [1.863, 0.301, 16.424], [5.164, 1.509, 20.86], [1.73, 6.502, 23.073], [5.499, 9.015, 16.827], [8.958, 10.475, 16.872], [6.94, 4.058, 19.077], [8.731, 7.871, 24.546], [8.73, 10.312, 24.604], [6.864, 2.572, 20.422], [4.949, 4.026, 20.707], [3.285, 9.643, 18.957], [10.482, 2.663, 22.595], [8.83, 0.072, 19.122], [10.384, 7.954, 20.39], [3.359, 2.766, 20.547], [8.767, 9.257, 20.696], [5.232, 1.252, 23.074], [3.482, 7.915, 22.59], [1.73, 5.061, 24.6], [5.23, 5.062, 24.601], [5.277, 5.365, 19.288], [1.731, 1.252, 23.076], [8.732, 2.621, 24.55], [10.046, 6.85, 18.817], [1.738, 3.931, 20.401], [8.727, 5.062, 24.603], [6.979, 5.388, 22.787], [1.766, 7.303, 20.823], [6.984, 7.916, 22.589], [1.73, 7.87, 24.544], [6.983, 0.14, 22.787], [1.732, 10.311, 24.602], [3.628, 8.006, 20.297], [10.48, 3.916, 24.179], [7.348, 9.209, 18.688], [5.264, 6.743, 20.961], [8.681, 6.7, 20.967], [8.733, 1.253, 23.078], [10.478, 5.388, 22.789], [7.078, 1.188, 18.947], [0.141, 3.573, 13.902], [4.91, 1.352, 17.47], [6.909, 6.61, 18.942], [6.327, 3.391, 15.531], [5.642, 5.732, 13.324], [0.303, 0.773, 12.287], [2.66, 7.84, 15.381], [4.112, 8.849, 12.406], [9.126, 4.843, 17.292], [9.484, 2.802, 17.172], [9.337, 10.052, 11.498], [8.423, 7.504, 16.1], [1.624, 5.224, 17.751]]}, "structure_after_r2SCAN": {"cell_angstrom": [10.5, 10.5, 30.0], "elements": "O O O O O O Si O O O O O Si Si O O Si O O Si O O Si Si O O O Si O Si Si O O O O O Si O O O Si O O Si Si Si O Si Si Si Si Si O O Si Si O O O O O Si O O Si O O O O O O O Hf O Hf Hf O Hf Hf Hf O Hf O O O O O O O Hf Hf O Hf Hf O O O O Hf O O O Hf O O O O Hf O O O O O Hf O O O Hf Hf Hf O Hf O O O Hf Hf O O O O O O O O O O Hf Hf O O O Hf O O Hg O O Cs Hg Hg Cs O O Hg O Cs Cs", "tags": "11011101000011110100001111110101011001101010001011111001111110011000000121112121222212212121211121221121211211122111211112222122112212222121112211111111111111", "positions_angstrom": [[8.466, 4.126, 11.451], [4.612, 3.697, 17.685], [5.738, 10.232, 6.509], [6.098, 8.375, 13.982], [1.67, 5.324, 11.562], [4.494, 1.15, 10.813], [6.43, 6.566, 7.737], [0.921, 7.213, 9.724], [1.25, 0.537, 7.622], [0.655, 1.933, 5.502], [3.642, 8.702, 6.947], [6.142, 5.999, 9.259], [4.636, 2.332, 11.924], [5.092, 6.735, 10.222], [10.06, 1.368, 9.295], [8.831, 10.019, 13.768], [0.728, 7.141, 8.138], [2.209, 1.793, 9.691], [9.621, 7.134, 5.591], [8.644, 1.46, 8.476], [10.139, 5.967, 7.895], [3.02, 0.403, 5.829], [5.762, 9.51, 15.216], [8.245, -0.017, 12.294], [7.501, 6.164, 12.967], [8.085, 1.622, 12.149], [9.82, 6.431, 11.679], [3.181, 4.916, 11.982], [0.461, 9.756, 5.396], [5.782, 8.706, 12.399], [0.999, 1.764, 8.658], [3.614, 5.339, 13.508], [2.16, 6.698, 7.486], [2.605, 9.841, 10.482], [4.267, 5.671, 11.057], [4.944, 6.432, 7.023], [1.363, 0.512, 6.005], [7.755, 2.371, 9.543], [9.507, 4.94, 13.837], [7.773, 0.113, 8.25], [3.359, 0.628, 9.821], [8.379, 9.39, 6.08], [6.046, 3.105, 11.548], [7.14, 9.61, 7.137], [4.124, 10.233, 6.886], [3.674, 7.267, 7.658], [4.521, 1.812, 13.406], [10.28, 2.947, 6.486], [0.852, 6.71, 11.247], [8.809, 5.388, 12.442], [2.653, 9.145, 11.97], [7.592, 2.786, 11.12], [3.406, 3.37, 11.65], [0.056, 8.493, 7.542], [9.87, 8.713, 6.09], [8.582, 0.236, 15.253], [6.744, 9.932, 12.008], [1.67, 7.852, 12.057], [4.359, 10.057, 14.74], [2.182, 10.08, 13.162], [9.065, 1.756, 15.05], [9.252, 5.818, 6.539], [8.962, 2.128, 7.024], [6.028, 7.604, 11.214], [4.059, 2.274, 17.164], [9.746, 4.379, 5.895], [3.961, 7.389, 9.253], [6.796, 8.162, 7.8], [7.65, 5.815, 6.944], [4.055, 0.388, 8.38], [0.745, 3.134, 7.802], [6.932, 0.135, 15.254], [5.493, 6.004, 22.682], [10.695, 1.216, 18.44], [5.762, 9.982, 18.374], [8.866, 5.063, 18.686], [5.492, 2.12, 24.155], [7.32, 7.655, 20.057], [3.743, 3.416, 23.785], [1.989, -0.032, 18.224], [1.993, 2.12, 24.158], [7.244, 8.667, 23.783], [10.743, -0.363, 22.397], [7.243, 2.166, 22.201], [2.966, 1.827, 18.31], [5.496, 7.372, 24.153], [5.493, 9.812, 24.207], [4.127, 6.372, 18.435], [3.741, 2.165, 22.2], [2.975, 0.942, 14.593], [3.743, 8.666, 23.783], [0.547, 9.17, 18.82], [7.241, 3.416, 23.785], [0.411, 2.334, 20.194], [5.614, 8.78, 20.062], [9.501, 3.63, 19.887], [3.743, -0.362, 22.394], [1.452, 1.914, 13.474], [8.991, 6.002, 22.683], [10.746, 7.416, 22.197], [3.312, 2.547, 15.772], [9.003, 1.054, 20.516], [10.743, 8.664, 23.784], [2.039, 0.902, 20.521], [3.744, 4.888, 22.396], [2.084, 0.064, 16.272], [5.426, 1.029, 20.35], [1.993, 6.002, 22.681], [5.616, 8.818, 16.649], [9.205, 10.077, 16.579], [7.212, 3.704, 18.689], [8.994, 7.371, 24.154], [8.993, 9.813, 24.212], [7.127, 2.21, 20.031], [5.292, 3.582, 20.353], [3.537, 9.285, 18.724], [10.744, 2.164, 22.203], [9.082, -0.329, 18.79], [10.643, 7.528, 20.015], [3.645, 2.421, 20.199], [9.026, 8.818, 20.346], [5.494, 0.753, 22.683], [3.744, 7.415, 22.198], [1.993, 4.562, 24.208], [5.493, 4.562, 24.21], [5.571, 5.004, 18.94], [1.993, 0.752, 22.685], [8.994, 2.121, 24.158], [10.288, 6.501, 18.392], [2.008, 3.55, 20.166], [8.989, 4.562, 24.211], [7.242, 4.888, 22.396], [2.022, 6.85, 20.42], [7.247, 7.417, 22.198], [1.993, 7.37, 24.152], [7.246, -0.36, 22.395], [1.994, 9.811, 24.211], [3.884, 7.589, 19.949], [10.742, 3.416, 23.787], [7.526, 8.901, 18.409], [5.527, 6.287, 20.588], [8.941, 6.248, 20.561], [8.995, 0.753, 22.686], [10.741, 4.888, 22.397], [7.382, 0.885, 18.548], [0.253, 3.435, 13.763], [5.094, 1.06, 17.196], [7.179, 6.252, 18.521], [6.663, 3.167, 15.327], [5.617, 5.662, 13.337], [0.353, 0.681, 12.168], [2.818, 7.758, 15.561], [4.18, 8.759, 12.252], [9.334, 4.498, 16.826], [9.85, 2.499, 16.961], [9.395, 10.034, 11.258], [8.567, 7.234, 15.782], [1.893, 4.855, 17.406]]}, "run_times": ["melt and quench of 2 cells with the learned potential PET-MAD, 64 runs (158 atoms): 2,548 to 8,130 s each on 4 vCPUs (AMD EPYC, Intel Xeon).", "r²SCAN relaxation, 119 runs (158 atoms): 164 to 1,508 s each on 16 vCPUs (AMD EPYC, Intel Xeon).", "HSE06 single point, 3 runs (158 atoms): 474 to 675 s each on 16 vCPUs (AMD EPYC)."]}